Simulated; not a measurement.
{"formula": "Co(BC4N4)2·2H2O", "space_group": "C2", "property": "electric field gradients and quadrupole couplings", "method": {"name": "r²SCAN+rVV10", "program": "dft", "known_error": "In our tests on 74 crystals, none a known magnet or with a U, 83 quadrupole couplings lay typically 10% from the measured ones, but small ones can be far off, and in four salts with nearly degenerate d orbitals Fe's Mössbauer splittings were mostly 1.6 to 3 times too large."}, "notes": ["The gradients are for atoms at rest. Vzz is the tensor's principal value of largest size. A coupling is the size of eQVzz/h, for the isotope's tabulated quadrupole moment Q (Stone, IAEA, INDC(NDS)-0833, 2021). A site's number counts its element's sites in the structure's order.", "The gradients are those of the magnetic state, whose order, uneven filling of the orbitals or slight distortion can give a site a gradient or an asymmetry that the structure's symmetry forbids. Where it makes a site's atoms differ, the largest is given. An NQR line leaves out the hyperfine field of that order, which would split it.", "Our tests had no ²H, and no ¹⁴N in a molecule. Where water or a CH₃, NH₃ or NH₄ group turns, a measured coupling is an average, and can be far smaller.", "The remaining notes are on the crystal's structure and ground state.", "Without a U, the gap in r²SCAN+rVV10 of a compound with moments on an open d shell can be several times too narrow.", "r²SCAN+rVV10 can choose the wrong magnetic order, or give one to a crystal that really has none."], "caution": "Some of these results are doubtful; see the notes after them.", "values": {"sites": {"Co": {"Vzz_1e21_V_per_m2": -13.1, "asymmetry": 0.27, "isotope": "59Co", "quadrupole_coupling_size_MHz": 133, "highest_NQR_line_MHz": 28.2}, "B1": {"Vzz_1e21_V_per_m2": 0.158, "asymmetry": 0.7, "Vzz_axis": "at 88° to its shortest bond (to C)", "isotope": "11B", "quadrupole_coupling_size_MHz": 0.155, "highest_NQR_line_MHz": 0.083}, "B2": {"Vzz_1e21_V_per_m2": 0.145, "asymmetry": 0.9, "Vzz_axis": "at 89° to its shortest bond (to C)", "isotope": "11B", "quadrupole_coupling_size_MHz": 0.142, "highest_NQR_line_MHz": 0.08}, "B3": {"Vzz_1e21_V_per_m2": 0.144, "asymmetry": 0.72, "Vzz_axis": "at 44° to its shortest bond (to C)", "isotope": "11B", "quadrupole_coupling_size_MHz": 0.142, "highest_NQR_line_MHz": 0.077}, "C1": {"Vzz_1e21_V_per_m2": -4.65, "asymmetry": 0.05}, "C2": {"Vzz_1e21_V_per_m2": -4.68, "asymmetry": 0.07}, "C3": {"Vzz_1e21_V_per_m2": -4.65, "asymmetry": 0.03}, "C4": {"Vzz_1e21_V_per_m2": -4.65, "asymmetry": 0.02}, "C5": {"Vzz_1e21_V_per_m2": -4.7, "asymmetry": 0.1}, "C6": {"Vzz_1e21_V_per_m2": -4.68, "asymmetry": 0.07}, "C7": {"Vzz_1e21_V_per_m2": -4.67, "asymmetry": 0.02}, "C8": {"Vzz_1e21_V_per_m2": -4.66, "asymmetry": 0.02}, "O1": {"Vzz_1e21_V_per_m2": -14.1, "asymmetry": 0.61, "isotope": "17O", "quadrupole_coupling_size_MHz": 8.74, "highest_NQR_line_MHz": 2.47}, "O2": {"Vzz_1e21_V_per_m2": -13.6, "asymmetry": 0.59, "isotope": "17O", "quadrupole_coupling_size_MHz": 8.4, "highest_NQR_line_MHz": 2.38}, "N1": {"Vzz_1e21_V_per_m2": -8.43, "asymmetry": 0.03, "isotope": "14N", "quadrupole_coupling_size_MHz": 4.17, "highest_NQR_line_MHz": 3.15}, "N2": {"Vzz_1e21_V_per_m2": -8.43, "asymmetry": 0.03, "isotope": "14N", "quadrupole_coupling_size_MHz": 4.16, "highest_NQR_line_MHz": 3.15}, "N3": {"Vzz_1e21_V_per_m2": -6.97, "asymmetry": 0.02, "isotope": "14N", "quadrupole_coupling_size_MHz": 3.44, "highest_NQR_line_MHz": 2.6}, "N4": {"Vzz_1e21_V_per_m2": -6.9, "asymmetry": 0.03, "isotope": "14N", "quadrupole_coupling_size_MHz": 3.41, "highest_NQR_line_MHz": 2.58}, "N5": {"Vzz_1e21_V_per_m2": -6.94, "asymmetry": 0.03, "isotope": "14N", "quadrupole_coupling_size_MHz": 3.43, "highest_NQR_line_MHz": 2.6}, "N6": {"Vzz_1e21_V_per_m2": -6.88, "asymmetry": 0.03, "isotope": "14N", "quadrupole_coupling_size_MHz": 3.4, "highest_NQR_line_MHz": 2.58}, "N7": {"Vzz_1e21_V_per_m2": -8.29, "asymmetry": 0.03, "isotope": "14N", "quadrupole_coupling_size_MHz": 4.1, "highest_NQR_line_MHz": 3.1}, "N8": {"Vzz_1e21_V_per_m2": -8.36, "asymmetry": 0.03, "isotope": "14N", "quadrupole_coupling_size_MHz": 4.13, "highest_NQR_line_MHz": 3.13}, "H1": {"Vzz_1e21_V_per_m2": 3.42, "asymmetry": 0.14, "isotope": "2H", "quadrupole_coupling_size_MHz": 0.236, "highest_NQR_line_MHz": 0.185}, "H2": {"Vzz_1e21_V_per_m2": 3.47, "asymmetry": 0.14, "isotope": "2H", "quadrupole_coupling_size_MHz": 0.24, "highest_NQR_line_MHz": 0.188}, "H3": {"Vzz_1e21_V_per_m2": 3.35, "asymmetry": 0.14, "isotope": "2H", "quadrupole_coupling_size_MHz": 0.231, "highest_NQR_line_MHz": 0.182}, "H4": {"Vzz_1e21_V_per_m2": 3.29, "asymmetry": 0.14, "isotope": "2H", "quadrupole_coupling_size_MHz": 0.228, "highest_NQR_line_MHz": 0.179}}}, "structure": {"cell": {"a": 15.045, "b": 12.2, "c": 9.134, "beta": 127.35}, "sites": [["Co", "4c", 0.2484, 0, 0.3772], ["B", "2a", 0, 0.714, 0], ["B", "2b", 0, 0.7811, 0.5], ["B", "4c", 0.0376, 0.251, 0.7837], ["C", "4c", 0.0423, 0.1592, 0.2323], ["C", "4c", 0.0428, 0.3422, 0.3624], ["C", "4c", 0.052, 0.6406, 0.9266], ["C", "4c", 0.0543, 0.8535, 0.6787], ["C", "4c", 0.093, 0.7034, 0.5256], ["C", "4c", 0.0938, 0.7931, 0.1566], ["C", "4c", 0.1107, 0.3026, 0.9833], ["C", "4c", 0.113, 0.198, 0.7358], ["O", "4c", 0.2384, 0.0157, 0.1404], ["O", "4c", 0.2472, 0.9945, 0.5963], ["N", "4c", 0.0917, 0.5892, 0.8743], ["N", "4c", 0.096, 0.9025, 0.8132], ["N", "4c", 0.1066, 0.0961, 0.2559], ["N", "4c", 0.1082, 0.4039, 0.4695], ["N", "4c", 0.1574, 0.6421, 0.5445], ["N", "4c", 0.1574, 0.8573, 0.26], ["N", "4c", 0.1608, 0.3412, 0.1277], ["N", "4c", 0.1649, 0.1562, 0.6973], ["H", "4c", 0.1897, 0.9705, 0.0302], ["H", "4c", 0.1984, 0.5392, 0.8568], ["H", "4c", 0.2209, 0.0544, 0.6327], ["H", "4c", 0.2212, 0.4365, 0.3102]], "relaxed_in": "r²SCAN+rVV10", "starting_structure": "a calculated one from the Open Quantum Materials Database"}, "ground_state": {"method": "r²SCAN+rVV10", "program": "dft", "energy_above_hull_meV_per_atom": 466, "magnetic_order": "ferromagnetic", "kind_of_order_is_decided_in_this_method": false}, "notes_on_the_results": {"notes": ["By Löwdin's projections, B1's p orbital along the axis of Vzz holds 0.79 electrons, and the two across it 0.81 each on average; B2's p orbital along the axis of Vzz holds 0.79 electrons, and the two across it 0.81 each on average; B3's p orbital along the axis of Vzz holds 0.79 electrons, and the two across it 0.81 each on average. These counts move charge from anions to cations, so they compare only between sites with like neighbours, and to about 0.03 electron. In our tests an imbalance of under 0.2 electron followed the gradient poorly.", "Where the asymmetry is near 1, Vzz's sign and axis say little.", "The remaining notes are on the crystal's structure and ground state.", "The crystal's relaxation began in space group I-42d with 50 atoms in the primitive cell, and didn't keep that symmetry.", "The magnetic order is undecided, since the lowest states are too close to rank with confidence."]}, "run_times": {"this_property": ["r²SCAN+rVV10 single point with electric field gradients (100 atoms, 30 k-points, spin-polarised): 5.2 min on 16 vCPUs (AMD EPYC).", "r²SCAN+rVV10 single point (100 atoms, 30 k-points, spin-polarised): 14 min on 16 vCPUs (Intel Xeon).", "Together these used 5.2 vCPU-hours."]}}